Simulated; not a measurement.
{"formula": "Ba2SbSe3", "space_group": "Immm", "property": "relaxed structure and formation energy", "method": {"name": "r²SCAN+rVV10", "program": "dft"}, "notes": ["A learned potential took the relaxation's first steps, and DFT finished it. No distortion of lower symmetry was looked for, except any that an order of spins or orbitals brings, so the crystal may be unstable against one.", "The values with spin–orbit coupling rest on a further run, with no atom moved. All the others leave it out.", "The hull is built from a list of measured and predicted phases of these elements, in the same method. Most of those were relaxed by a learned potential and then loosely by DFT, which in a few left the potential's cell as it was.", "The states at the Fermi level are averaged over about 0.1 eV.", "A label such as Se1 counts that element's sites, in the structure's order.", "The formation energy is relative to bcc Ba, rhombohedral Sb and trigonal Se.", "Our list of phases has no other structure of this formula, so none was compared."], "values": {"formation_energy_eV_per_atom": -1.599, "energy_above_hull_meV_per_atom": 99, "cohesive_energy_eV_per_atom": 4.16, "band_gap_eV": 0.0, "states_at_fermi_level_per_eV_per_atom": 0.17, "unenhanced_sommerfeld_coefficient_mJ_per_K2_per_mol_of_atoms": 0.39, "density_g_per_cm3": 5.39, "volume_Å3_per_atom": 32.53, "magnetic_order": "none", "formation_energy_with_spin_orbit_eV_per_atom": -1.597, "band_gap_with_spin_orbit_eV": 0.0, "states_at_fermi_level_with_spin_orbit_per_eV_per_atom": 0.17, "dimensions_of_bonding": 3, "is_polar": false, "nearest_neighbours_Å": {"Sb–Se": 2.68, "Ba–Se": 3.23}, "neighbours": {"Ba": "7 Se (1 at 3.23, 2 at 3.31 and 4 at 3.42 Å)", "Sb": "4 Se (2 at 2.68 and 2 at 2.85 Å) [SbSe₄ square]", "Se1": "2 Sb at 2.68 Å (180° apart) and 4 Ba at 3.31 Å", "Se2": "1 Sb at 2.85 Å and 5 Ba (1 at 3.23 and 4 at 3.42 Å)"}, "lowest_mixture_of_other_formulas": [{"formula": "BaSe", "space_group": "Fm-3m", "share_of_atoms": 0.556, "formation_energy_eV_per_atom": -2.395, "structure_is_from": "the Materials Project"}, {"formula": "BaSb2Se4", "space_group": "P2_1/c", "share_of_atoms": 0.389, "formation_energy_eV_per_atom": -0.944, "structure_is_from": "the Materials Project"}, {"formula": "Sb", "share_of_atoms": 0.056}], "energy_above_that_mixture_meV_per_atom": 99}, "structure": {"cell": {"a": 4.215, "b": 5.366, "c": 17.257}, "sites": [["Ba", "4i", 0, 0, 0.3521], ["Sb", "2a", 0, 0, 0], ["Se", "2d", 0.5, 0, 0.5], ["Se", "4i", 0, 0, 0.165]], "relaxed_in": "r²SCAN+rVV10", "before_relaxation": {"source": "a calculated one from the Alexandria database", "space_group": "Immm", "cell": {"a": 4.284, "b": 5.468, "c": 17.42}, "sites": [["Ba", "4i", 0, 0, 0.3523], ["Sb", "2a", 0, 0, 0], ["Se", "2d", 0.5, 0, 0.5], ["Se", "4i", 0, 0, 0.1645]]}}, "notes_on_the_results": {"notes": ["Through its 7 Se, Ba shares faces with 2 Ba, edges with 7 Ba and 4 Sb, and corners with 6 Ba and 1 Sb. Through its 4 Se, Sb shares edges with 8 Ba, and corners with 2 Ba and 2 Sb (Sb–Se–Sb 180°).", "No moments survive from a start with parallel spins."], "on_the_method": {"known_error": "On compounds with a large volume per atom in our tests, it missed measured formation enthalpies by 0.06 eV per atom and volumes by 1.7% on average. Its competing phases and elements may have used any of our builds. Put on one zero, their energies agreed within 0.13 meV per atom in nine of ten, but about one magnetic run in fifty ended in another state."}}, "run_times": {"relaxation_and_ground_state": ["The learned potential PET-MAD, first guess at the structure, which DFT may not use (6 atoms): 14 s on 4 vCPUs (AMD EPYC).", "r²SCAN+rVV10 single point, 4 runs (6 atoms): from 9 s (200 k-points, light settings) to 16 s (200 k-points, spin-polarised, light settings) on 4 vCPUs (Intel Xeon), summing to 53 s.", "r²SCAN+rVV10 relaxation (6 atoms, 240 k-points, 5 steps): 10 s on 16 vCPUs (Intel Xeon).", "r²SCAN+rVV10 single point with band energies (6 atoms, 240 k-points, bands at 186 k-points): 9 s on 16 vCPUs (AMD EPYC).", "r²SCAN+rVV10 single point with density of states (6 atoms, 144 k-points, 1,152-point k-mesh for the density of states): 14 s on 16 vCPUs (AMD EPYC).", "r²SCAN+rVV10+SOC single point with density of states (6 atoms, 144 k-points, 1,152-point k-mesh for the density of states): 19 s on 16 vCPUs (AMD EPYC).", "Together these used 18 vCPU-minutes."]}}